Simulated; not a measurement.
{"fragment": "NH3", "formula": "H3N", "covered_by": "I*, 7 in the cell, or 6.2 a nm²", "face": "Mo(110)", "about": "Part of a network of reactions for the thermal atomic layer deposition of Mo on itself. The slab was cut from the crystal at rev-vdW-DF2's lattice (a = 3.149 Å), and is 6.7 Å thick, with its lowest 50% of atoms held. In rev-vdW-DF2's tests of this slab with Cl, CO and an adatom, a finer k-mesh than the energies' moved an energy of adsorption by up to 0.03 eV (1.5%), a wider cell (where the site was the same) by 0.02 eV (0.8%), and more held layers by 0.02 eV (0.9%), where the percentages are of those energies' mean size. ", "method": "Plane-wave PAW DFT in our DFT code. rev-vdW-DF2 made the structures and vibrations, from starts that learned potentials proposed, and r²SCAN+rVV10, optB88-vdW and RPBE are single points on those structures. optB88-vdW is close kin to rev-vdW-DF2, so their agreement shows little. RPBE has no dispersion, so it binds large fragments too weakly, to the slab and to each other. A star marks what is adsorbed. Energies are electronic, with no zero-point energy unless they say so. PET-MAD ran with D3 dispersion. The slab is Mo64, with its lowest 32 atoms held, in a cell of 1.12 nm² by 25 Å, with a dipole correction. Its k-mesh is 2×2 shifted for structures and 3×3 for energies, which are extrapolated from a Gaussian smearing of 0.2 eV. Each energy had a search for lower electronic states. rev-vdW-DF2's also tested for a magnet, and the other methods have spin only where it found one. In a bond or a structure the slab's atoms are marked (s) and the layer's (l), and z is from the slab's highest atom under the layer alone. Atoms count as bonded within 1.22 times the sum of their covalent radii plus 0.1 Å, and hollows of different stacking aren't told apart. Wavenumbers are with the slab held still, so by the reduced mass the stretch of a bond to one of its atoms is too low, by up to about half where that atom is much the lighter. The layer is held still too, so the stretch of a heavy atom's bond to one of its light atoms can be several times too low. The layer's copies are spectators, and whatever the equation names is added to them. Every structure has that same count, which stay whole on the slab but are arranged anew, and its energy is taken against the layer alone, as its own search arranged it, which needn't be the lowest way. What is added can squeeze the spectators into the rest of a small cell, which can cost more than on a wide face at this coverage. Only a metal atom that is added, bare or in a complex, may bond to spectators, and not if one of its ligands is their like. Any other bond to one counts as another species, and so as another step. Whether such a layer would form, or last at a process's temperature, isn't tested here.", "the_layer_alone_in_rev-vdW-DF2": {"copies_by_their_bonds": {"I to 3 Mo": 6, "I to 4 Mo": 1}}, "known_errors": ["Against 9 binding energies of H, O and small molecules on Ru, Rh and Ir, derived from measurements, the mean absolute error was 0.33 eV (29% of the mean size) in rev-vdW-DF2, 0.49 (43%) in r²SCAN+rVV10, 0.33 (29%) in optB88-vdW and 0.29 (25%) in RPBE. In rev-vdW-DF2, all of them were too strong. RPBE's error is mostly that of NH₃ and two alkanes, which it binds too weakly or not at all. In rev-vdW-DF2, 7 differences between them of over 0.2 eV (0.61 on average) were 25% off, and 100% had the right sign. So rev-vdW-DF2 missed our pass mark (0.2 eV and 25%, with differences under 50% off and 85% right in sign). Trends between faces are barely tested. No measured case had a halogen, a precursor or a large ligand, or was on Mo or a compound.", "That check is of clean faces. Among spectators only two values were checked, water's binding among O on Ru and CO's barrier to burning among O on Rh (with 0.44 of a layer, against the measured 0.5), and the mean absolute error was 0.18 eV (20% of the mean size) in rev-vdW-DF2, 0.33 (37%) in r²SCAN+rVV10, 0.18 (21%) in optB88-vdW and 0.27 (30%) in RPBE. These are too few for a pass.", "A lower arrangement may exist. A fragment that is no step's reactant has seldom had such a start.", "Of 161 random states and tops on covered faces, a search twice as long from another seed found one lower by over 0.1 eV for 29 (18%), by 1.12 eV at most, and only a higher one for 25. It found one for 1 of the 2 that had none.", "In 14 random cases with no spin in the narrower cells, VASP's r²SCAN+rVV10 gave the saddles' heights over their two ends within 0.008 eV of this program's on average (1.0% of their mean size), and 0.04 eV at worst."], "search": "The learned potential PET-MAD relaxed 72 starts, and then 32 changes to the lowest. Another learned potential relaxed the lowest again. DFT relaxed 2 of the proposed structures.", "reaction": "NH3(g) → NH3*", "its_energy_eV": {"covered": {"rev-vdW-DF2": -0.88, "r²SCAN+rVV10": -0.96, "optB88-vdW": -0.91, "RPBE": -0.2, "range": "0.76 eV, 103% of their mean size (0.08 eV without RPBE)", "signs": "agree"}, "clean": {"rev-vdW-DF2": -1.12, "r²SCAN+rVV10": -1.21, "optB88-vdW": -1.12, "RPBE": -0.67}}, "rise_from_the_clean_face_eV": {"rev-vdW-DF2": 0.23, "r²SCAN+rVV10": 0.26, "optB88-vdW": 0.21, "RPBE": 0.47, "range": "0.26 eV, 89% of their mean size (0.05 eV without RPBE)", "signs": "agree"}, "in_rev-vdW-DF2": {"bonded": "N to 1 Mo", "bonded_on_the_clean_face": "N to 1 Mo", "bonds_to_the_slab_Å": {"N1–Mo(s)": [2.3]}, "own_bonds_Å": {"N1–H2": 1.03, "N1–H3": 1.03, "N1–H4": 1.03}, "bader_charge_e": 0.03, "bader_charges_e": {"N1": -1.08, "H2": 0.37, "H3": 0.37, "H4": 0.38}, "work_function_eV": {"the_layer_alone": 4.12, "with_it": 3.91}, "wavenumbers_cm-1": "97 153 211 319 567 597 1165 1558 1563 3254 3347 3398", "to_the_nearest_spectators_Å": ["H2–I(l) 2.66", "H3–I(l) 2.66", "H4–I(l) 3.34"], "structure_Å": "N1 0.00 0.00 2.19; H2 -0.84 -0.41 2.62; H3 0.17 0.92 2.62; H4 0.80 -0.60 2.42; Mo(s) -0.28 0.20 -0.08; I(l) -3.15 -1.69 2.29; I(l) 0.54 3.53 2.29; I(l) 0.49 -3.92 2.23"}, "run_times": ["a search for a fragment's layers with the learned potential PET-MAD (74 atoms): 528 s on 16 vCPUs (AMD EPYC).", "anneals by molecular dynamics, and relaxations with a learned potential, and not DFT (71 atoms): 73 s on one shared H100.", "relaxations with a learned potential, and not DFT, 2 runs (71 to 75 atoms): 1 to 2 s each on one shared H100.", "rev-vdW-DF2 relaxation of a slab in our DFT code, 6 runs (71 to 75 atoms): 49 to 297 s each on 16 vCPUs (AMD EPYC, Intel Xeon).", "rev-vdW-DF2 single point on a slab in our DFT code, with a search for lower electronic states, 4 runs (71 to 75 atoms): 24 to 1,281 s each on 16 vCPUs (AMD EPYC, Intel Xeon).", "a search for a fragment's poses with the learned potential PET-MAD (68 atoms): 48 s on 16 vCPUs (AMD EPYC).", "a search for a fragment's poses among spectators with the learned potential PET-MAD (75 atoms): 252 s on 16 vCPUs (Intel Xeon).", "r²SCAN+rVV10 single point on a slab in our DFT code, with a search for lower electronic states, 2 runs (71 to 75 atoms): 249 to 271 s each on 16 vCPUs (AMD EPYC, Intel Xeon).", "optB88-vdW single point on a slab in our DFT code, with a search for lower electronic states, 2 runs (71 to 75 atoms): 50 to 63 s each on 16 vCPUs (AMD EPYC).", "RPBE single point on a slab in our DFT code, with a search for lower electronic states, 2 runs (71 to 75 atoms): 38 to 61 s each on 16 vCPUs (AMD EPYC).", "rev-vdW-DF2 force constants of an adsorbate by finite differences in our DFT code (75 atoms): 580 s on 16 vCPUs (AMD EPYC)."]}